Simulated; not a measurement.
{"formula": "K2MgH4", "space_group": "I4/mmm", "property": "point defect", "of": {"defect": "Cu on Mg's site"}, "method": {"name": "r²SCAN supercell at one k-point, searched from several starting structures in PBEsol, corrected for its size, and set against HSE06's band edges", "program": "VASP 6.6.1, with our DFT code for the band edges and the permittivity, and pydefect 0.10.1 for the correction", "known_error": "Twenty-nine levels of Ti to Cu, nearly all in tetrahedral semiconductors, were 0.2 eV from measured ones on average, but both in gaps of over 3.5 eV were 0.8 too high; formation energies were 0.5 eV off for Schottky and Frenkel pairs, nearly all in halides, and a like calculation of neutral oxygen vacancies was 0.8 eV off."}, "notes": ["Charges from +3 to −3 were calculated, in a supercell of 63 atoms whose images lie 10.9 Å apart. There, at one mean-value k-point, away from Γ, VASP relaxed 25 defect structures with PBEsol, and then, with r²SCAN, the best at each charge that the defect held. A relaxation stops, often at its first step in the second functional, once it is predicted to gain under 4 meV more in the first or 8 meV in the second, and that gain is counted. One that runs out of steps may have up to 50 meV left. The size correction (after Kumagai and Oba) uses a static permittivity of 6.4 to 7.6 by axis.", "Where Cu has a partly filled d or f shell, its levels are less sure, since r²SCAN misplaces such a shell.", "The remaining notes are on the crystal's structure and ground state.", "The gap in r²SCAN is typically 20 to 30% too narrow, by our tests."], "caution": "Some of these results are doubtful; see the notes after them.", "values": {"host_band_gap_eV": 4.51, "stable_charges": [3, 2, 1, 0, -1], "further_charges_may_be_stable": true, "transition_levels": [{"charges": "+3/+2", "above_valence_band_eV": 0.63, "below_conduction_band_eV": 3.88}, {"charges": "+2/+1", "above_valence_band_eV": 0.74, "below_conduction_band_eV": 3.78}, {"charges": "+1/0", "above_valence_band_eV": 2.42, "below_conduction_band_eV": 2.09}, {"charges": "0/-1", "above_valence_band_eV": 2.77, "below_conduction_band_eV": 1.74}], "formation_energy_with_fermi_level_at_valence_band_top_eV": {"+3": -1.14, "+2": -0.5, "+1": 0.23, "0": 2.65, "-1": 5.43}, "formation_energy_with_fermi_level_in_mid_gap_eV": 2.49, "growth_for_these_energies": {"chemical_potentials_from_elements_at_0_K_eV": {"Cu": -0.28, "Mg": 0.0}, "in_equilibrium_with": ["elemental K", "elemental Mg", "solid Mg₂Cu from the Materials Project"]}, "unpaired_electrons": {"+3": 0, "+2": 1, "+1": 0, "0": 1, "-1": 0}, "capture_of_a_carrier": {"charge_before": 0, "captures": "hole", "zero_phonon_line_eV": 2.42, "relaxation_energy_eV": 1.65, "mean_phonon_energy_meV": null, "huang_rhys_factor": null, "classical_barrier_to_nonradiative_capture_eV": null, "emission_peak_if_radiative_eV": null, "emission_width_at_300_K_eV": null}}, "structure": {"cell": {"a": 4.009, "c": 13.529}, "sites": [["K", "4e", 0, 0, 0.3558], ["Mg", "2a", 0, 0, 0], ["H", "4c", 0, 0.5, 0], ["H", "4e", 0, 0, 0.1479]], "relaxed_in": "r²SCAN", "starting_structure": "a measured one, of the deuterated compound, from the Crystallography Open Database"}, "ground_state": {"method": "r²SCAN", "program": "our DFT code", "energy_above_hull_meV_per_atom": 0, "magnetic_order": "none"}, "notes_on_the_results": {"notes": ["Aligned by the mean electrostatic potential, HSE06's valence-band top lies 0.38 eV below r²SCAN's, and its conduction-band bottom 0.13 eV above r²SCAN's, whose gap is 4.00 eV with the supercell's settings. Unless it is said below, a deep level stays put while those edges move, so its depth changes by that edge's shift.", "At a charge of −1, it has 4 H at 1.77 to 1.91 Å, where Mg had 6 H at 2.00 Å (of which 2 H are now 2.22 to 2.39 Å away), and lies 0.3 Å off the site. At a charge of 0, with one unpaired electron and 58% of the atoms' spin on one Cu, it has 5 H at 1.66 to 1.99 Å, where Mg had 6 H at 2.00 Å (of which 1 H is now 2.22 Å away). At a charge of +1, it has 5 H at 1.62 to 1.80 Å, where Mg had 6 H at 2.00 Å (of which 1 H is now 2.64 Å away), and lies 0.4 Å off the site, and one H atom has moved 2.5 Å off its site, and two H have formed a bond of 0.87 Å. At a charge of +2, with one unpaired electron and 55% of the atoms' spin on one Cu, it has 5 H at 1.59 to 1.91 Å, where Mg had 6 H at 2.00 Å (of which 1 H is now 2.73 Å away), and lies 0.6 Å off the site, and one H atom has moved 2.3 Å off its site, and two H have formed a bond of 0.81 Å. At a charge of +3, it has 5 H at 1.50 to 1.89 Å, where Mg had 6 H at 2.00 Å (of which 1 H is now 2.68 Å away), and lies 0.3 Å off the site, and 2 H atoms have moved 2.3 Å off their sites, and two H have formed a bond of 0.80 Å.", "By these energies the crystal can't form from H₂ at 1000 K and 1 bar (−0.71 eV for H), so the growth that needs the least of that gas is taken, whether or not it is the best.", "At a charge of 0 the defect can capture a hole from the valence-band top, which frees 2.42 eV. The atoms then rearrange, by 4.2 amu^½ Å in mass-weighted distance, and give 1.65 eV to phonons, so the emission peaks at 0.77 eV. Of that relaxation, 0.40 eV is the correction for the cell's size, mostly for the ions' polarisation beyond it. The motion and its forces are only those within the cell. An atom moves by 1.5 Å or more, so that distance is too long if a like site lies nearer. By the forces that set off that motion, the phonons' mean energy is 98 meV, and so the Huang–Rhys factor is 17. That makes the band 0.95 eV wide at half its height in the cold, and 0.97 eV at 300 K. The two states' parabolas cross 0.09 eV up, which is the classical barrier to capture without light. Any error in HSE06's gap passes into these energies. One pair of parabolas doesn't describe so long a move, so the phonons' energy, the Huang–Rhys factor and the barrier can't be trusted. This isn't the light of a transition within Cu's own d or f shells, which wasn't calculated. By these energies so much of what the capture frees goes to phonons that it would hardly give light, so its peak and width are only for information. The hole is taken from its band's edge, though by this method it first traps itself in this crystal, by 0.43 eV, which would lower the zero-phonon line by as much. In our tests in GaN, this method's emission peaks were 0.15 to 0.9 eV too low.", "With the Fermi level less than 0.38 eV above the valence-band top its energy is below zero, so it would form until it had pushed the Fermi level back.", "The size correction reaches 2.4 eV, so the energy at a charge of +3 is less sure. The charge +2 is stable by only 0.05 eV, which is within this method's error, so it may not be stable at all. No charge more positive than +3 was calculated, though it may reach one, so a level may be missing, and the formation energy too high. Each charge's spin was chosen at a k-point that splits degenerate levels, and in PBEsol unless another came close there, so a higher one may be the true one. Only the nearest neighbours are listed, so longer bonds may be left out. HSE06 often makes so wide a gap too narrow, by a few tenths of an eV or, in the widest, by over 2 eV, so levels may lie further from one edge or both than is given, and one just inside the true gap may be missed. The edges' error also passes into the formation energies of charged states, and of those with a shallow or localised carrier."]}, "run_times": {"this_property": ["Our DFT code, r²SCAN single point (7 atoms, 100 k-points): 4 s on 4 vCPUs (AMD EPYC).", "Our DFT code, HSE06 single point with band energies (7 atoms, 75 k-points, bands at 5 k-points): 17 s on 16 vCPUs (AMD EPYC).", "Our DFT code, r²SCAN single point with band energies (7 atoms, 147 k-points, bands at 4 k-points): 4 s on 4 vCPUs (AMD EPYC).", "Our DFT code, r²SCAN DFPT Γ-point phonons, permittivity and Born charges with their ground state (7 atoms, 100 k-points, further k-points of its own for the field's response): 17 s on 4 vCPUs (AMD EPYC).", "pydefect, finite-size charge corrections, 28 runs: 2 to 3 s each on 4 vCPUs, summing to 63 s.", "Its runs, timed or not, include those on the perfect crystal, and any on an element, but not those behind its hull of competing phases."]}}